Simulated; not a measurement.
{"formula": "K2CdPb", "space_group": "Cmcm", "property": "refractive index and optical absorption", "method": {"name": "r²SCAN by independent particles, moved to HSE06's gap, without excitons, local fields, phonons or spin–orbit coupling", "program": "dft", "known_error": "In our tests on 54 crystals with direct gaps over 1.2 eV, it missed the refractive index measured below the gap by 3% on average, while Abbe numbers were about a quarter too high, and absorption near the edge was often only half the measured."}, "notes": ["If p, d or f levels of Pb form a band edge, spin–orbit coupling mixes them, which can brighten a weak or forbidden transition, though not one that parity forbids, and can shrink the spread between polarisations.", "Coordinates of k are in the reciprocal axes of the conventional cell.", "The remaining notes are on the crystal's structure and ground state.", "A measured crystal that otherwise matches it is reported with a distortion to a lower symmetry, which the calculated one lacks.", "The ground state's two gaps alone don't show whether spin–orbit coupling has inverted the bands.", "Without spin–orbit coupling, the gap in r²SCAN of a compound of Pb, Bi or Po can be far wider than the real one, as it is in PbTe and Bi₂Te₃."], "caution": "Some of these results are doubtful; see the notes after them.", "structure": {"cell": {"a": 11.027, "b": 8.646, "c": 6.504}, "sites": [["K", "8g", 0.1736, 0.354, 0.25], ["Cd", "4a", 0, 0, 0], ["Pb", "4c", 0, 0.7285, 0.25]], "relaxed_in": "r²SCAN", "starting_structure": "a calculated one from the Alexandria database"}, "values": {"refractive_index_at_long_wavelengths": 3.8, "electronic_permittivity": 14.4, "refractive_index_at_589_nm": 2.81, "refractive_index_at_589_nm_by_polarisation": {"along a": 2.11, "along b": 3.16, "along c": 3.16}, "birefringence_at_long_wavelengths": 0.921, "birefringence_at_589_nm": 1.05, "abbe_number": null, "onset_of_direct_absorption_at_1_per_μm_eV": 0.46, "onset_above_band_gap_eV": 0.25, "onset_of_direct_absorption_at_10_per_μm_eV": 1.34, "direct_absorption_at_589_nm_per_μm": 78, "efficiency_of_an_ideal_solar_cell_0.5_μm_thick_by_direct_absorption_percent": 1.7}, "ground_state": {"method": "r²SCAN", "program": "dft", "energy_above_hull_meV_per_atom": 0, "magnetic_order": "none"}, "notes_on_the_results": {"notes": ["Every transition is moved up by 0.09 eV, which makes the least direct gap 0.43 eV, as in HSE06. The band gap in HSE06 is 0.21 eV, and without phonons nothing is absorbed between the two.", "The transition across r²SCAN's least direct gap, at the zone-boundary point k = (1, 0, 0), is weak: its Kane energy 2|p|²/m is 0.45 eV, as a mean over polarisations (1.3 along a, 0.00 along b and 0.00 along c). The first transition at that point whose mean Kane energy is 1 eV or more lies 1.39 eV higher.", "Some polarisation reaches 1 per μm at 0.43 eV, and at 0.77 eV all of them do, a spread of 0.34 eV. By axis, it is first reached at 0.43 eV along a, 0.77 eV along b and 0.77 eV along c.", "Up to 7 eV, the mean ε₂, smoothed by 0.1 eV, has a peak of 28 at 1.9 eV.", "Light of 589 nm lies above the direct gap, so the index there is the real part of a complex one, which we haven't tested and which can change fast with the wavelength. The mean index doesn't rise from 656 nm to 486, where it is 4.44 and 1.88, so it has no Abbe number.", "Sunlight (AM1.5G) offers 69.0 mA/cm² above the band gap of 0.21 eV, of which a film 500 nm thick on a mirror, with no reflection at its front, absorbs 64.0 by direct transitions. With only the radiative loss of a perfect absorber with that gap, a film's efficiency would be 1.7%.", "Spin–orbit coupling, which is left out, widens the least direct gap by 0.16 eV, and may move the onsets by as much.", "Spin–orbit coupling may invert these bands, which would make this spectrum's edge false.", "The onsets share the error of HSE06's gap. In our tests on 27 semiconductors to which it gave under 1 eV, HSE06 missed the measured gap by 0.2 eV on average."]}, "run_times": {"this_property": ["HSE06 single point with band energies, 2 runs (8 atoms, 60 k-points): 24 s (bands at 5 k-points) and 29 s (bands at 4 k-points) on 16 vCPUs (Intel Xeon).", "r²SCAN single point with independent-particle optics (8 atoms, 96 k-points, 24-point k-mesh for the optics, 105 bands, k·p interpolation between the k-points): 73 s on 4 vCPUs (Intel Xeon).", "r²SCAN single point with independent-particle optics (8 atoms, 96 k-points, 1 k-point for the optics, 12 empty bands): 24 s on 4 vCPUs (Intel Xeon).", "Together these used 21 vCPU-minutes."]}}